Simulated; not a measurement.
{"formula": "Li3MnO4", "space_group": "Pmn2_1", "property": "phonon spectrum", "method": {"name": "harmonic phonons by finite displacements in r²SCAN+U", "program": "The DFT code for the forces and phonopy 4.13 for the interpolation, with our own scripts for the force constants and sums", "known_error": "In our tests of r²SCAN on magnetic insulators, mostly with a U, the highest optical frequency at Γ, without any longitudinal shift, was typically 1% from the measured one and at worst 35% (17 crystals), and the entropy, which lacks the spins' part, up to 22% too low (4)."}, "notes": ["The force constants are from frozen waves at 8 distinct wavevectors, on a superlattice that is at least 9 Å across.", "The LO–TO splitting is from Born charges and ε∞ found by perturbation theory with PBEsol+U, on the crystal as relaxed in PBEsol+U, with a U of 3.9 eV on Mn, so the longitudinal modes and the highest frequency are less sure than the rest.", "The optical frequencies at Γ are without the shift of the longitudinal modes.", "On a superlattice under 10 Å across the displacements may be off by 5% or more, since it has few of the long waves on which they rest.", "The sums over the modes are given whether or not the crystal survives to each temperature, and leave out anharmonicity, thermal expansion and the spins' part.", "An instability between the calculated wavevectors could be missed, as could a weak one to a uniform strain.", "The Debye temperature is that of a Debye spectrum with the same mean frequency, and can lie far from the usual one, which rests on the sound waves.", "The dispersion's lines are in the reciprocal axes of the conventional cell, and run from Γ up to the wave that doubles the primitive cell. A point with * is interpolated, which is least sure for the lowest branches, and can make a real mode imaginary. At ζ = 0 the longitudinal modes have their shift for that direction. On a superlattice under 10 Å across, a low mode with * can be off by half or more, as one was in our test of HfVGe.", "Wavevectors q are in the reciprocal axes of the conventional cell.", "The remaining notes are on the crystal's structure and ground state.", "In our tests on oxides, the gap in r²SCAN with a U missed measured ones by 0.5 eV on average, and was about as often too wide as too narrow.", "r²SCAN+U can choose the wrong magnetic order, or give one to a crystal that really has none."], "caution": "The crystal's structure or ground state is in some doubt; see the notes after the results.", "structure": {"cell": {"a": 6.254, "b": 5.373, "c": 4.915}, "sites": [["Li", "2a", 0, 0.162, 0], ["Li", "4b", 0.2476, 0.3296, 0.4992], ["Mn", "2a", 0, 0.8282, 0.4915], ["O", "2a", 0, 0.1277, 0.5982], ["O", "2a", 0, 0.8239, 0.1471], ["O", "4b", 0.223, 0.6795, 0.6006]], "relaxed_in": "r²SCAN+U (U = 1.7 eV on Mn)", "starting_structure": "a calculated one from the Materials Cloud three-dimensional crystals database, as copied in the data set Massive Atomic Diversity"}, "values": {"has_imaginary_modes": false, "highest_frequency_cm-1": 883, "optical_frequencies_at_gamma_cm-1": [134, 149, 157, 180, 214, 235, 238, 249, 283, 291, 313, 318, 334, 335, 337, 349, 356, 366, 374, 389, 402, 409, 414, 424, 430, 434, 436, 444, 461, 465, 468, 468, 476, 489, 490, 493, 513, 763, 769, 772, 794, 807, 807, 811, 816], "highest_longitudinal_frequency_at_gamma_cm-1": 880, "frequencies_at_zone_boundary_cm-1": {"q = (0, 1/2, 0)": [80, 92, 123, 128, 136, 156, 162, 209, 217, 228, 247, 250, 286, 294, 300, 340, 341, 343, 350, 363, 365, 365, 397, 403, 412, 415, 428, 430, 439, 442, 449, 453, 457, 472, 486, 491, 491, 497, 510, 570, 769, 775, 779, 792, 805, 808, 821, 883], "q = (1/2, 0, 0)": [96, 96, 101, 101, 146, 146, 208, 208, 249, 249, 271, 271, 294, 294, 308, 308, 331, 331, 363, 363, 374, 374, 401, 401, 414, 414, 432, 432, 438, 438, 452, 452, 456, 456, 474, 474, 490, 490, 541, 541, 772, 772, 785, 785, 808, 808, 859, 859], "q = (0, 0, 1/2)": [109, 109, 112, 112, 153, 153, 170, 170, 170, 170, 222, 222, 288, 288, 295, 295, 311, 311, 369, 369, 396, 396, 412, 412, 422, 422, 436, 436, 449, 449, 467, 467, 467, 467, 479, 479, 490, 490, 542, 542, 788, 788, 792, 792, 811, 811, 841, 841], "q = (1/2, 1/2, 0)": [114, 114, 118, 118, 170, 170, 190, 190, 215, 215, 285, 285, 291, 291, 306, 306, 335, 335, 363, 363, 365, 365, 396, 396, 414, 414, 416, 416, 435, 435, 446, 446, 465, 465, 475, 475, 505, 505, 549, 549, 768, 768, 779, 779, 814, 814, 858, 858], "q = (1/2, 0, 1/2)": [126, 126, 133, 133, 152, 152, 158, 158, 198, 198, 217, 217, 273, 273, 319, 319, 337, 337, 356, 356, 365, 365, 420, 420, 424, 424, 430, 430, 449, 449, 454, 454, 464, 464, 481, 481, 493, 493, 549, 549, 778, 778, 791, 791, 823, 823, 841, 841], "q = (0, 1/2, 1/2)": [132, 132, 139, 139, 155, 155, 173, 173, 200, 200, 200, 200, 266, 266, 267, 267, 294, 294, 360, 360, 399, 399, 427, 427, 432, 432, 433, 433, 441, 441, 458, 458, 465, 465, 487, 487, 492, 492, 548, 548, 788, 788, 794, 794, 824, 824, 836, 836], "q = (1/2, 1/2, 1/2)": [142, 142, 149, 149, 159, 159, 177, 177, 195, 195, 206, 206, 267, 267, 299, 299, 320, 320, 344, 344, 360, 360, 426, 426, 426, 426, 436, 436, 444, 444, 457, 457, 470, 470, 486, 486, 502, 502, 526, 526, 799, 799, 812, 812, 816, 816, 827, 827]}, "dispersion_cm-1": {"(ζ, 0, 0)": {"ζ = 0": [0, 0, 0, 134, 149, 157, 180, 214, 235, 238, 249, 283, 291, 313, 318, 334, 335, 337, 349, 357, 366, 374, 389, 409, 414, 422, 430, 434, 436, 437, 444, 461, 468, 468, 476, 481, 489, 490, 513, 548, 769, 772, 794, 807, 807, 811, 816, 866], "ζ = 1/4*": [48, 51, 84, 138, 138, 152, 200, 205, 225, 259, 260, 283, 293, 304, 306, 320, 327, 331, 361, 364, 369, 386, 393, 400, 414, 420, 425, 431, 435, 443, 447, 455, 460, 469, 472, 479, 485, 491, 527, 547, 771, 775, 784, 795, 807, 809, 839, 866], "ζ = 1/2": [96, 96, 101, 101, 146, 146, 208, 208, 249, 249, 271, 271, 294, 294, 308, 308, 331, 331, 363, 363, 374, 374, 401, 401, 414, 414, 432, 432, 438, 438, 452, 452, 456, 456, 474, 474, 490, 490, 541, 541, 772, 772, 785, 785, 808, 808, 859, 859]}, "(0, ζ, 0)": {"ζ = 0": [0, 0, 0, 134, 149, 157, 180, 214, 235, 238, 249, 283, 291, 313, 318, 334, 335, 337, 349, 356, 366, 374, 389, 402, 409, 414, 424, 430, 434, 444, 448, 465, 468, 468, 476, 489, 490, 493, 513, 566, 763, 769, 772, 794, 807, 811, 815, 880], "ζ = 1/4*": [52, 54, 96, 133, 147, 157, 174, 214, 214, 234, 237, 272, 294, 298, 315, 329, 340, 340, 348, 364, 365, 377, 394, 407, 409, 415, 418, 423, 440, 444, 455, 459, 461, 469, 481, 490, 493, 495, 509, 568, 766, 771, 778, 792, 808, 808, 818, 881], "ζ = 1/2": [80, 92, 123, 128, 136, 156, 162, 209, 217, 228, 247, 250, 286, 294, 300, 340, 341, 343, 350, 363, 365, 365, 397, 403, 412, 415, 428, 430, 439, 442, 449, 453, 457, 472, 486, 491, 491, 497, 510, 570, 769, 775, 779, 792, 805, 808, 821, 883]}, "(0, 0, ζ)": {"ζ = 0": [0, 0, 0, 134, 149, 157, 180, 215, 235, 238, 249, 283, 291, 313, 318, 334, 335, 337, 349, 356, 366, 374, 402, 409, 414, 423, 424, 432, 436, 444, 461, 465, 468, 468, 476, 478, 490, 493, 513, 532, 763, 772, 794, 806, 807, 811, 816, 861], "ζ = 1/4*": [58, 62, 105, 134, 142, 148, 169, 193, 202, 212, 225, 251, 293, 299, 303, 314, 316, 340, 359, 369, 369, 397, 409, 410, 417, 420, 437, 437, 437, 444, 465, 466, 468, 468, 474, 487, 491, 491, 514, 544, 771, 778, 803, 804, 808, 811, 815, 857], "ζ = 1/2": [109, 109, 112, 112, 153, 153, 170, 170, 170, 170, 222, 222, 288, 288, 295, 295, 311, 311, 369, 369, 396, 396, 412, 412, 422, 422, 436, 436, 449, 449, 467, 467, 467, 467, 479, 479, 490, 490, 542, 542, 788, 788, 792, 792, 811, 811, 841, 841]}}, "density_of_states": {"bin_width_cm-1": 50, "percent_of_modes": [0, 2, 7, 8, 6, 7, 8, 8, 17, 15, 5, 0, 0, 0, 0, 7, 8, 2]}, "mean_frequency_cm-1": 418, "mean_frequency_by_element_cm-1": {"Li": 412, "Mn": 360, "O": 437}, "debye_temperature_of_the_mean_frequency_K": 801, "widest_gap_cm-1": 193, "branch_groups": [{"branches": 40, "range_cm-1": [0, 570], "kinetic_energy_percent": {"Li": 45, "O": 45, "Mn": 11}}, {"branches": 8, "range_cm-1": [763, 883], "kinetic_energy_percent": {"O": 77, "Mn": 20}}], "zero_point_energy_meV_per_atom": 77.7, "vibrational_free_energy_meV_per_atom": {"50 K": 78, "100 K": 77, "200 K": 71, "298 K": 58, "600 K": -15, "1000 K": -165}, "vibrational_entropy_J_per_K_mol_atoms": {"50 K": 0.6, "100 K": 2.9, "200 K": 9.3, "298 K": 15.5, "600 K": 29.8, "1000 K": 41.8}, "isochoric_heat_capacity_J_per_K_mol_atoms": {"50 K": 1.6, "100 K": 5.6, "200 K": 13.3, "298 K": 17.7, "600 K": 22.6, "1000 K": 24.0}, "isochoric_specific_heat_at_298_K_J_per_g_K": 1.02, "mean_on_site_force_constant_N_per_m": {"Li": 74, "Mn": 686, "O": 236}, "rms_displacement_along_one_axis_at_298_K_Å": {"Li": 0.112, "Mn": 0.078, "O": 0.095}, "rms_displacement_along_one_axis_at_0_K_Å": {"Li": 0.082, "Mn": 0.04, "O": 0.059}, "rms_displacement_by_axis_at_298_K_Å": {"Li": {"a": 0.108, "b": 0.109, "c": 0.119}, "Mn": {"a": 0.076, "b": 0.076, "c": 0.083}, "O": {"a": 0.092, "b": 0.093, "c": 0.099}}}, "ground_state": {"method": "r²SCAN+U", "program": "dft", "energy_above_hull_meV_per_atom": 60, "magnetic_order": "ferromagnetic", "kind_of_order_is_decided_in_this_method": false}, "notes_on_the_results": {"notes": ["The zone's boundary is listed only where a wave doubles the cell. The softest mode there has 46% of its kinetic energy on O, 42% on Mn and 12% on Li, and moves the atoms mostly along a.", "The forces are those of its calculated ferromagnetic order at 0 K.", "The remaining notes are on the crystal's structure and ground state.", "The magnetic order is undecided, since the lowest states are too close to rank with confidence.", "The gap depends on the order: in r²SCAN+U and on the same k-points, another state, with opposed spins and no net moment, has a gap that is 0.32 eV wider."]}, "run_times": {"this_property": ["r²SCAN+U single point, 119 runs (spin-polarised): from 17 s (16 atoms, 192 k-points) to 71 s (32 atoms, 96 k-points) on 16 vCPUs, summing to 79 min.", "PBEsol+U single point, 5 runs (16 atoms, spin-polarised): from 6 s (36 k-points, light settings) to 19 s (240 k-points) on 4 vCPUs (Intel Xeon), summing to 49 s.", "PBEsol+U search for the lowest filling of the orbitals, 2 runs (16 atoms, 3×3×3 k-mesh, spin-polarised, light settings): 6 s each on 4 vCPUs (Intel Xeon).", "PBEsol+U relaxation (16 atoms, 72 k-points, spin-polarised, 5 steps): 9 s on 16 vCPUs (AMD EPYC).", "PBEsol+U single point with band energies (16 atoms, 240 k-points, bands at 92 k-points, spin-polarised): 20 s on 16 vCPUs (AMD EPYC).", "PBEsol+U single point with band energies, 2 runs (16 atoms, 240 k-points, spin-polarised): 19 s (bands at 7 k-points) and 20 s (bands at 11 k-points) on 4 vCPUs (Intel Xeon).", "PBEsol+U DFPT permittivity and Born charges with their ground state (16 atoms, 96 k-points, further k-points of its own for the field's response, spin-polarised): 23 s on 16 vCPUs (AMD EPYC).", "phonopy, phonon spectrum and thermal properties from given force constants (16 atoms): 7 s on 4 vCPUs (Intel Xeon).", "phonopy, phonon density of states from given force constants (16 atoms): 3 s on 4 vCPUs (Intel Xeon).", "phonopy, phonon dispersion from given force constants (16 atoms): 1 s on 4 vCPUs (Intel Xeon).", "Together these used 21 vCPU-hours."]}}